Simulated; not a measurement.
{"formula": "AsSeI", "space_group": "C2/m", "property": "relaxed structure and ground state", "method": {"name": "PBE+D3", "program": "dft", "in_general": "The crystal is relaxed with density functional theory in a plane-wave PAW code, using PBE+D3, with spin. That is PBE, a GGA functional, with the D3(BJ) correction for dispersion forces. DFT starts from a learned potential's guess (PET-MAD or PET-OMat) where that lies near the starting structure, and from the starting structure too where the guess goes far. A few collinear magnetic orders are tried wherever a moment survives, and the relaxation keeps the starting symmetry unless such an order lowers it. All this is at 0 K, for perfectly ordered crystals, without zero-point energy, spin–orbit coupling or a Hubbard U.", "caveats": ["Spin–orbit coupling, which is left out, may narrow this gap. In our tests on 207 iodides, pooled over methods from PBE and r²SCAN to hybrids and G₀W₀, it took 0.2 eV off the gap in the median, and up to 0.5."]}, "structure": {"cell": {"a": 13.039, "b": 3.89, "c": 8.691, "beta": 130.03}, "sites": [["As", "4i", 0.137, 0, 0.2711], ["Se", "4i", 0.1871, 0, 0.5953], ["I", "4i", 0.4208, 0, 0.1407]], "relaxed_in": "PBE+D3", "starting_structure": "a measured one from the Crystallography Open Database", "before_relaxation": {"space_group": "P2_1/c", "cell": {"a": 8.839, "b": 4.189, "c": 12.729, "beta": 129.99}, "sites": [["As", "4e", 0.2187, 0.1378, 0.3608], ["Se", "4e", 0.0844, 0.5389, 0.1814], ["I", "4e", 0.3577, 0.0106, 0.0819]]}}, "values": {"volume_Å3_per_atom": 28.13, "density_g_per_cm3": 5.52, "formation_energy_eV_per_atom": -0.168, "band_gap_eV": 1.0, "least_direct_gap_eV": 1.12, "magnetic_order": "none"}, "measured": ["The calculation began from the structure of COD 1530126 (Doklady Akademii Nauk SSSR 251, 1396, 1980)."], "notes_on_the_results": {"notes": ["Relaxed AsSeI: space group C2/m, 6 atoms in the primitive cell, 28.13 Å³ per atom, 5.52 g/cm³", "The crystal began in space group P2_1/c with 12 atoms in the primitive cell, and ended within 0.03 Å of this higher symmetry.", "Neighbours: As has 3 Se (1 at 2.45 and 2 at 2.64 Å) and 2 I at 2.98 Å [AsSe₃I₂ square pyramid]. Se has 3 As (1 at 2.45 and 2 at 2.64 Å). I has 2 As at 2.98 Å (81° apart).", "The strongest bonds, judged by their lengths, form chains, and the shortest contact between those is Se–I at 3.63 Å.", "DFT ends in this structure from a learned potential's guess, which lay near the starting structure.", "Formation energy: −0.168 eV per atom, from grey As (space group R-3m), trigonal Se (space group P3_121) and solid I₂ (space group Cmce).", "Magnetism: no moments survive from a start with parallel spins.", "Band gap (PBE+D3): 1.00 eV, indirect, from a point near k = (0.96, 0, −0.39) to the zone-boundary point k = (0, 0, 0.5). The least direct gap is 1.12 eV, at the zone-boundary point k = (1, 0, −0.5). Spin–orbit coupling, which is left out, may narrow this gap. In our tests on 207 iodides, pooled over methods from PBE and r²SCAN to hybrids and G₀W₀, it took 0.2 eV off the gap in the median, and up to 0.5. Here k is in the reciprocal axes of the conventional cell."]}, "run_times": {"this_calculation": ["PBE+D3 single point, 2 runs (spin-polarised): 11 s (6 atoms, 60 k-points) and 37 s (12 atoms, 24 k-points) on 4 vCPUs (Intel Xeon).", "PBE+D3 relaxation, 4 runs: from 23 s (6 atoms, 60 k-points, 6 steps) to 3.4 min (12 atoms, 24 k-points, 23 steps) on 4 vCPUs (Intel Xeon), summing to 6.5 min.", "PBE+D3 relaxation (12 atoms, 120 k-points, 6 steps): 30 s on 16 vCPUs (AMD EPYC).", "PBE+D3 single point with band energies, 3 runs (6 atoms, 60 k-points): from 8 s (bands at 75 k-points) to 12 s (bands at 138 k-points) on 4 vCPUs (Intel Xeon), summing to 28 s.", "s-dftd3, D3 dispersion energies at several volumes (6 atoms): 1 s on 4 vCPUs (AMD EPYC).", "Together these used 39 vCPU-minutes."]}}